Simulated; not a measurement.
{"formula": "Li2ScTiS4", "space_group": "P2/m", "property": "plasma frequency and Fermi velocity", "method": {"name": "r²SCAN", "program": "The DFT code and BoltzTraP2 26.3.1", "known_error": "In our tests on 28 metals, its plasma frequencies missed the measured ones by 13% in the median and were mostly too high, most of all in the magnets Fe and FeSn, at 1.7 and 2.6 times the measured."}, "notes": ["BoltzTraP2 interpolated the bands from 1099 irreducible k-points. The sums over the Fermi surface are at 300 K, without spin–orbit coupling. The plasma frequency is Drude's, unscreened. All electrons are taken to have one mean free path λ, which isn't calculated. Correlations that make electrons heavier are left out.", "These are the figures of the magnetic order that is given, and can change much with that order.", "The remaining notes are on the crystal's structure and ground state.", "Without a U, r²SCAN can turn an insulating sulfide or selenide with moments into a metal, as r²SCAN did GaV₄S₈ in our tests, though most such metals had no gap in HSE06 either.", "r²SCAN can give a metal moments that are too large, or that the real one lacks, and can choose the wrong order."], "caution": "Some of these results are doubtful; see the notes after them.", "structure": {"cell": {"a": 6.258, "b": 3.607, "c": 6.426, "beta": 109}, "sites": [["Li", "1a", 0, 0, 0], ["Li", "1e", 0.5, 0.5, 0], ["Sc", "1f", 0, 0.5, 0.5], ["Ti", "1g", 0.5, 0, 0.5], ["S", "2m", 0.2536, 0, 0.7408], ["S", "2n", 0.2622, 0.5, 0.2649]], "relaxed_in": "r²SCAN", "starting_structure": "a calculated one from the Alexandria database"}, "values": {"plasma_frequency_eV": 1.02, "rms_fermi_velocity_1e5_m_per_s": 2.22, "resistivity_times_mean_free_path_1e-16_ohm_m2": 113, "lowest_plasma_frequency_eV": 0.58, "highest_plasma_frequency_eV": 1.2, "resistivity_times_mean_free_path_along_best_axis_1e-16_ohm_m2": 77.3, "resistivity_times_mean_free_path_along_worst_axis_1e-16_ohm_m2": 350, "spin_polarisation_of_current_percent": 100}, "ground_state": {"method": "r²SCAN", "program": "dft", "energy_above_hull_meV_per_atom": 24, "magnetic_order": "ferromagnetic", "kind_of_order_is_decided_in_this_method": false}, "notes_on_the_results": {"notes": ["The plasma frequency is 1.20 eV along b, 1.16 at 2° from a and 0.58 at 2° from the normal to the ab plane, with a root mean square of 1.02.", "The resistivity times λ is 77.3 × 10⁻¹⁶ Ω m² along b, 92.8 along a and 350 normal to the ab plane, with a harmonic mean of 113.", "The mean plasma frequency is 1.02 eV for the majority spin and 0.02 eV for the minority spin, which add in squares. In these sums the two spins have 0.14 and 0.00 states per eV and atom. With one relaxation time, the current's spin polarisation is 100%, in favour of the majority spin.", "In this method it has few carriers, whose number rests on a slight overlap of the bands, so these figures are only rough.", "The remaining notes are on the crystal's structure and ground state.", "The magnetic order is undecided, since the lowest states are too close to rank with confidence."]}, "run_times": {"this_property": ["r²SCAN single point with band energies, 5 runs (8 atoms, 672 k-points, spin-polarised): from 16 s (bands at 320 k-points) to 51 s (bands at 168 k-points) on 16 vCPUs (Intel Xeon), summing to 2.2 min.", "BoltzTraP2, band interpolation and Boltzmann transport, 3 runs (8 atoms, 5 bands): from 3 s (168 irreducible k-points) to 8 s (1,099 irreducible k-points) on 4 vCPUs (Intel Xeon), summing to 14 s.", "Together these used 36 vCPU-minutes."]}}